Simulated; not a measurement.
{"film": "amorphous InGaZnO₄", "defect": "one added F", "series": "Added F atoms in amorphous InGaZnO₄, from site to site", "method": "Plane-wave PAW DFT in our DFT code, at the one k-point (¼, ¼, ¼) and at the film's own fixed lattice. r²SCAN found the structures, with the middle of a smooth cutoff at 330 eV in the searches and then at 540 eV. HSE06, DD-PBE0 and HISS are single points at those structures, at 510 eV. DD-PBE0 has 1/ε∞ = 0.276 of exact exchange, by the film's calculated ε∞, and HISS is a double range-separated hybrid. An even number of electrons was relaxed without spin, and then tested for a lower magnetic state in r²SCAN, but not in the hybrids. \"HSE06, relaxed\" is no single point, but has each structure converged again in HSE06. At each charge DFT relaxed starting structures about the site. Where a first round of those gave a form of the wanted sort, with an even number of electrons, a learned potential proposed more. The lowest form of that sort was taken, which needn't be the lowest in the cell. Where hops were searched, it then settled, step by step, into any lower minimum that it reaches with its charge kept, either over less than 0.2 eV or, if that minimum is no hop away, by a way no higher than its lowest hop. The film wasn't annealed about it. Only the ion F⁻ was searched, between the film's atoms or in the place of an O that it pushes out. The first starts lay within about 3.5 Å of the chosen O, and were followed wherever they relaxed to. A formation energy has the Fermi level at the same method's conduction edge, counts F from ½F₂ at rest, and has Kumagai and Oba's correction for a charge's images. The edges are from a 2×2×2 mesh through Γ. Electrons that spread over more than a quarter of the atoms are the band's, and give no value. Atoms' charges and spins, lengths and harmonic wavenumbers are r²SCAN's, the last with all but the defect's own atoms held. A free energy adds the ideal gases, those atoms' modes and an O₂'s spin states, less the chosen O's three modes for each O of the film that those atoms include or replace, and no other change in the film's vibrations or edges. To see whether the glass itself had relaxed, each of r²SCAN's forms was undone and relaxed, which can miss a gain. A form one hop away wasn't, and may include one. It's the end of a hop that was recorded, and others may end lower. In, Ga and Zn count as bonded to O, F or N within 2.65, 2.35 and 2.5 Å, and to Cl within 0.35 more. Two anions are bonded within 2.1 Å, or 2.3 with Cl. A metal's count of O leaves out an added O₂. Its bond to O is broken or made if it passes that length by 0.15 Å on both sides. Coordinates are in Å from the middle of the defect's anions, or from the O that has most of a lone hole, as are a form's distances to the chosen site and to other forms. The film's change leaves out any atom that is added or taken out, with its bonds.", "film's_making": "The film is modelled by 8 cubic, periodic and stoichiometric cells of 168 atoms, with no surface and no hydrogen of their own. A learned potential cooled each from a melt, at 10 K/ps from 1,900 to 700 K, at no pressure. r²SCAN relaxed the cells to zero pressure, though a cube keeps a shear stress of about 1 GPa, and aged them: it put a vacancy (neutral, and +2) or a proton at each O, or a hydride beside each metal atom, relaxed, undid that and relaxed again, and kept any form that was over 0.04 eV lower with no O–O or metal–metal bond. A wider search can still find lower ones. A sputtered or ALD film isn't made so, and its structure may differ.", "known_errors": "At 30 sites of ten such defects in three compositions, r²SCAN's search was repeated with up to twice the starts and other random shakes. Of their 55 forms, 51 kept their energy within 0.05 eV. The other four differed by 0.3 to 0.5 eV (20 to 35% of r²SCAN's mean gap), two each way, so a search can miss a lower form. In cells four times as large, relaxed again in r²SCAN at the lower cutoff and with no new search, 55 formation energies moved by 0.13 eV, and 39 levels by 0.12 (root mean squares; both about 9% of that gap). Those of charged added O, of two holes and of two trapped electrons moved by up to 0.5. At the same structures, 16 r²SCAN levels differed in VASP by 0.04 eV, and 47 formation energies by 0.08 (root mean squares; 3 and 6% of that gap).", "lab_check": "No energy or level of this defect in an amorphous film was compared with a measurement, so those and their trends with composition are unchecked. In crystals, the enthalpies of making ZnF₂ and GaF₃ from their metals' oxides and F₂, with O₂ given off, were compared with measured ones, at 298 K and with r²SCAN's harmonic modes. HSE06's were 2.5% off (0.05 eV for each F; a root mean square), within our bar of 0.2 eV, r²SCAN's and DD-PBE0's 3%, and HISS's 6%. HSE06's gap of amorphous InGaZnO₄ is 21% under measured ones, and DD-PBE0's and HISS's are 8 to 9% over.", "cell": {"atoms": "In24 Ga24 Zn24 O96", "side_Å": 12.93, "film's_density_g/cm³": 5.84}, "site": "cell 2, site 164, an O that was chosen at random, apart from its cell's others", "cell's_gap_eV": {"r²SCAN": 1.43, "HSE06": 2.58, "DD-PBE0": 3.53, "HISS": 3.49, "HSE06, relaxed": 2.64}, "calculated_static_permittivity_in_the_correction": 13.1, "charges": [{"charge": "−1", "starting_structures": "45", "it_is": "a fluoride ion", "its_anions": [{"atom": "F", "its_metals_(and_how_many_O_each_has)": "Zn at 2.16 Å (3 O), In at 2.24 Å (5 O)", "Bader_charge_e": -0.82}], "from_the_chosen_site_Å": 5.26, "film's_change": {"furthest_move": "O by 1.54 Å", "move_over_0.5_Å": "1 O", "bonds_broken": "2 Zn–O", "bonds_made": "1 Ga–O"}, "atoms_within_3.5_Å_xyz": "F 0.00 0.00 0.00; Zn -1.73 -0.93 0.89; In -0.83 2.05 0.31; Zn -0.69 -1.49 -2.07; O -2.06 0.75 1.63; O -1.43 -2.34 -0.46; O 1.27 -2.06 -1.42; Ga 0.40 1.52 -2.34; O -1.42 1.70 -1.75; O 0.99 2.59 -0.78; O 2.51 1.03 1.53; In 0.44 -3.12 0.28; In 2.86 1.57 -0.44; O -0.97 -2.36 2.10; Zn 2.80 -0.89 1.62; O 2.23 0.79 -2.41; O -0.31 0.05 -3.37; O 0.12 2.51 2.28; O 3.41 -0.63 -0.36", "its_own_atoms'_wavenumbers_cm⁻¹": [298, 246, 152], "formation_energy_eV": {"r²SCAN": -3.19, "HSE06": -3.11, "DD-PBE0": -3.54, "HISS": -3.67, "HSE06, relaxed": -3.13}, "of_which_the_images'_correction_in_r²SCAN_eV": 0.08, "to_add_for_a_free_energy_eV": {"against": "1 bar of F₂", "100 °C": 0.3, "250 °C": 0.42}}], "note_on_the_runs": "A run of rough relaxations has up to four, with the time of all and the steps of the longest.", "run_times": ["rough r²SCAN relaxations of a search, in our DFT code, 14 runs (168 to 169 atoms): 65 to 2,325 s each on 4 vCPUs (AMD EPYC, Intel Xeon).", "relaxations with a learned potential, and not DFT (169 atoms): 8 s on one shared H100.", "r²SCAN relaxation and single point, in our DFT code, 2 runs (168 to 169 atoms): 148 to 529 s each on 8 vCPUs (AMD EPYC, Intel Xeon).", "single points in HSE06, DD-PBE0, HISS, with the search for lower states, in our DFT code, 2 runs (168 to 169 atoms): 41 to 45 s each on one H100.", "HSE06 relaxation and single point, in our DFT code (169 atoms): 26 s on one H100.", "r²SCAN force constants by finite differences, in our DFT code, 2 runs (168 to 169 atoms): 210 to 456 s each on 8 vCPUs (AMD EPYC, Intel Xeon).", "the molecule F₂ in each method, with its modes, in our DFT code (2 atoms): 120 s on 8 vCPUs (AMD EPYC).", "HSE06 relaxation and single point, in our DFT code (168 atoms): 28 s on one H200.", "single points in r²SCAN, HSE06, DD-PBE0, HISS, with the search for lower states, in our DFT code (168 atoms): 114 s on one H200.", "single points in HSE06, with the search for lower states, in our DFT code (168 atoms): 34 s on one H200."]}